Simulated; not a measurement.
{"formula": "Rb3TbHo2O6", "space_group": "C2/m", "property": "effective masses", "method": {"name": "r²SCAN without spin–orbit coupling or phonons, as the bare bands' conductivity masses, averaged over each edge's carriers at 300 K", "program": "Our DFT code and BoltzTraP2 26.3.1", "known_error": "We have no test with 4f electrons in the core, and in our tests against HSE06 with spin–orbit coupling, r²SCAN's mean masses were 8% off for the electrons of 12 semiconductors and 13% off for the holes of nine, which were mostly too light."}, "notes": ["A carrier's mass is the harmonic mean over directions.", "The distance to the next band is the least at one k-point, among the states within 0.1 eV of the edge.", "Real 4f levels, which are left out, can lie within the gap, and then take the place of a band edge.", "Coordinates of k are in the reciprocal axes of the conventional cell.", "The remaining notes are on the crystal's structure and ground state.", "Tb and Ho are calculated as trivalent, with their 4f electrons held in the core, so those moments and levels are left out. Their PAW files are pslibrary's, regenerated with an added f projector that was set by agreement with VASP.", "Tb's filled 4f level can really lie above the anions' bands, and narrow the gap greatly.", "The gap in r²SCAN is usually too narrow, unless a real 4f level lies inside it."], "structure": {"cell": {"a": 6.012, "b": 10.413, "c": 6.807, "beta": 107.12}, "sites": [["Rb", "2a", 0, 0, 0], ["Rb", "4g", 0, 0.3332, 0], ["Tb", "2d", 0, 0.5, 0.5], ["Ho", "4h", 0, 0.1667, 0.5], ["O", "4i", 0.222, 0, 0.6755], ["O", "8j", 0.2267, 0.3318, 0.6755]], "relaxed_in": "r²SCAN", "starting_structure": "a calculated one from the Alexandria database"}, "values": {"electron_mass_mₑ": 0.58, "electron_masses_by_direction_mₑ": {"along b": 0.56, "along a": 0.56, "normal to the ab plane": 0.64}, "electron_density_of_states_mass_mₑ": 1.3, "effective_density_of_conduction_states_at_300_K_per_cm3": 3.7e+19, "conduction_bottom_at": "zone-boundary point k = (0, 1, 0)", "distance_to_the_next_conduction_band_eV": 0.9, "hole_mass_mₑ": 2.3, "hole_masses_by_direction_mₑ": {"along a": 1.9, "along b": 2.0, "normal to the ab plane": 3.6}, "hole_density_of_states_mass_mₑ": 6.7, "effective_density_of_valence_states_at_300_K_per_cm3": 4.4e+20, "valence_top_at": "Γ", "distance_to_the_next_valence_band_eV": 0.0}, "ground_state": {"method": "r²SCAN", "program": "our DFT code", "energy_above_hull_meV_per_atom": 2, "magnetic_order_without_4f_moments": "none"}, "notes_on_the_results": {"notes": ["Two bands meet at the valence top, to within 5 meV."]}, "run_times": {"this_property": ["Our DFT code, r²SCAN single point with band energies, 5 runs (12 atoms, 48 k-points): from 5 s (bands at 276 k-points) to 11 s (bands at 320 k-points) on 16 vCPUs, summing to 42 s.", "BoltzTraP2, band interpolation and Boltzmann transport (12 atoms, 8 bands, 583 irreducible k-points): 10 s on 4 vCPUs (AMD EPYC).", "Together these used 12 vCPU-minutes."]}}